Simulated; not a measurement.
{"formula": "Cs4NaNp3O12", "space_group": "I4/mmm", "property": "relaxed structure and formation energy", "method": {"name": "r²SCAN+U (U = 1 eV on Np)", "program": "dft", "known_error": "On 18 oxides and halides of Np and Pu in our tests, each left out of the fit of its elements' energies, it missed measured formation enthalpies by 0.04 eV per atom on average, but, partly against estimated enthalpies, it put some halides 0.05 to 0.27 too low."}, "notes": ["A learned potential took the relaxation's first steps, and DFT finished it. No distortion of lower symmetry was looked for, except any that an order of spins or orbitals brings, so the crystal may be unstable against one.", "The values with spin–orbit coupling rest on a further run, with no atom moved and the spins started along c. All the others leave it out.", "The hull is built from a list of measured and predicted phases of these elements, in the same method. Most of those were relaxed by a learned potential and then loosely by DFT, which in a few left the potential's cell as it was.", "The energies of the metals with a U, and of O₂, F₂ and Cl₂, each have a shift that is fitted to measured formation enthalpies.", "A label such as Np1 counts that element's sites, in the structure's order.", "The formation energy is relative to bcc Cs, bcc Na, Np's fitted energy and O₂'s fitted energy.", "Our list of phases has no other structure of this formula, so none was compared.", "The moments on neptunium are the spins alone, without the orbital moment, which opposes the spin and is usually as large or larger. The real moments on neptunium, and their order, may be quite different, or they may vanish.", "Neptunium has no stable isotope, so this crystal is radioactive.", "The formation energy isn't corrected for spin–orbit coupling.", "In our tests on NpO₂ and PuO₂, the gap in r²SCAN+U was 0.9 to 1.4 eV too narrow (against the measured gaps in McCleskey et al., J. Appl. Phys. 113, 013515, 2013).", "With spin–orbit coupling a gap in r²SCAN+U is usually too narrow, so it needn't be nearer the real one than the gap without.", "r²SCAN+U can choose the wrong magnetic order, or give one to a crystal that really has none.", "With a U, an order of the f orbitals can distort a crystal far more than it really does."], "caution": "Some of these results are doubtful; see the notes after them.", "structure": {"cell": {"a": 8.862, "c": 8.817}, "sites": [["Cs", "8f", 0.25, 0.25, 0.25], ["Na", "2a", 0, 0, 0], ["Np", "2b", 0, 0, 0.5], ["Np", "4c", 0, 0.5, 0], ["O", "4d", 0, 0.5, 0.25], ["O", "4e", 0, 0, 0.2889], ["O", "8i", 0.291, 0, 0], ["O", "8j", 0.2592, 0.5, 0]], "relaxed_in": "r²SCAN+U (U = 1 eV on Np)", "before_relaxation": {"source": "a calculated one from the Alexandria database", "space_group": "Im-3m", "cell": {"a": 8.912}, "sites": [["Cs", "8c", 0.25, 0.25, 0.25], ["Na", "2a", 0, 0, 0], ["Np", "6b", 0, 0.5, 0.5], ["O", "12d", 0.25, 0, 0.5], ["O", "12e", 0.2889, 0, 0]]}}, "values": {"formation_energy_eV_per_atom": -2.6, "energy_above_hull_meV_per_atom": 15, "band_gap_eV": 1.43, "gap_is_direct": false, "least_direct_gap_eV": 1.48, "density_g_per_cm3": 6.99, "volume_Å3_per_atom": 17.31, "magnetic_order": "antiferromagnetic", "kind_of_order_is_decided_in_this_method": true, "net_moment_μB_per_formula_unit": 0.0, "band_gap_with_spin_orbit_eV": 0.9, "dimensions_of_bonding": 3, "is_polar": false, "nearest_neighbours_Å": {"Np–O": 1.85, "Na–O": 2.55, "Cs–O": 3.13}, "neighbours": {"Cs": "12 O (6 at 3.13 and 6 at 3.15 Å) [CsO₁₂ cuboctahedron]", "Na": "6 O (2 at 2.55 and 4 at 2.58 Å) [NaO₆ octahedron]", "Np1": "6 O (2 at 1.86 and 4 at 2.13 Å, the nearest two 180° apart) [NpO₆ octahedron, uneven bonds]", "Np2": "6 O (2 at 1.85, 2 at 2.20 and 2 at 2.30 Å, the nearest two 180° apart) [NpO₆ octahedron, uneven bonds]", "O1 and O4": "2 Np at 2.13 to 2.30 Å (180° apart) and 4 Cs at 3.13 Å", "O2 and O3": "1 Np at 1.85 to 1.86 Å, 1 Na at 2.55 to 2.58 Å and 4 Cs at 3.15 Å"}, "shortest_distances_of_other_pairs_Å": {"Cs–Na": 3.83, "Cs–Np": 3.83}, "lowest_mixture_of_other_formulas": [{"formula": "Cs2NpO4", "space_group": "I4/mmm", "share_of_atoms": 0.7, "formation_energy_eV_per_atom": -2.649, "structure_is_from": "the Materials Project"}, {"formula": "Na2Np2O7", "space_group": "C2/m", "share_of_atoms": 0.275, "formation_energy_eV_per_atom": -2.768, "structure_is_by_analogy": true}, {"formula": "O2", "share_of_atoms": 0.025}], "energy_above_that_mixture_meV_per_atom": 15}, "notes_on_the_results": {"notes": ["The crystal's relaxation began in space group Im-3m with 20 atoms in the primitive cell, and didn't keep that symmetry.", "Through its 6 O, Na shares corners with 6 Np. Through its 6 O, each Np shares corners with 2 Na and 4 Np (Np–O–Np 180°). That count leaves out Cs.", "Occupations of the f shells' natural orbitals, out of 1 for each spin, with U = 1 eV on Np: Np2, majority 1.00, 0.55, 0.29, 0.26, 0.16 × 2, 0.08 and minority 0.48, 0.22, 0.21, 0.13, 0.12, 0.08, 0.00; Np1, 0.53, 0.32, 0.31, 0.23 × 2, 0.19, 0.00 in both spins. These 5f orbitals are found without spin–orbit coupling, which would mix them, so the real states are combinations of them.", "The electrons with a U may settle in several states, and this is the lowest that a search found in this cell. The orbitals with a U have less symmetry than the starting structure, and the atoms were free to follow.", "The band gap is indirect, from Γ to the zone-boundary point k = (1, 0, 0). The least direct gap lies at Γ. Here k is in the reciprocal axes of the conventional cell."]}, "run_times": {"relaxation_and_ground_state": ["The learned potential PET-OMat, first guess at the structure, which DFT may not use (20 atoms): 6 s on 4 vCPUs (Intel Xeon).", "r²SCAN+U single point, 12 runs: from 20 s (20 atoms, 3×3×3 k-mesh, light settings) to 1.9 min (40 atoms, 16 k-points, spin-polarised, light settings) on 4 vCPUs (Intel Xeon), summing to 12 min.", "r²SCAN+U single point, 6 runs (spin-polarised): from 23 s (20 atoms, 3×3×3 k-mesh) to 2.7 min (20 atoms, 5×5×5 k-mesh) on 16 vCPUs (Intel Xeon), summing to 9.4 min.", "r²SCAN+U search for the lowest filling of the orbitals, 3 runs (20 atoms, 2×2×2 k-mesh, spin-polarised, light settings): 49 s to 5.8 min each on 4 vCPUs (Intel Xeon), summing to 9.4 min.", "r²SCAN+U relaxation, 2 runs (20 atoms, 4×4×4 k-mesh, spin-polarised): 2.1 min (8 steps) and 2.7 min (7 steps) on 16 vCPUs (Intel Xeon).", "r²SCAN+U single point with band energies, 3 runs (20 atoms, spin-polarised): from 22 s (3×3×3 k-mesh, bands at 11 k-points) to 72 s (5×5×5 k-mesh, bands at 56 k-points) on 16 vCPUs (Intel Xeon), summing to 2.7 min.", "r²SCAN+U+SOC single point with band energies, 2 runs (20 atoms, 3×3×3 k-mesh): 2.2 min (bands at 11 k-points) and 6.2 min (with a search for the band edges over many further k-points) on 16 vCPUs (Intel Xeon).", "Together these used 8.2 vCPU-hours."]}}